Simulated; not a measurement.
{"formula": "InRuO4", "space_group": "P2/c", "property": "orbital make-up of the electronic states", "method": {"name": "r²SCAN, with Löwdin's projections of the states", "program": "our DFT code", "known_error": "In our tests on 61 crystals, our DFT code and VASP agreed within 0.05 eV on a centre and 1 point on a share nine times in ten, but another choice of orbitals often changes a share by 10 to 60% of itself, and typically moves a centre by 0.1 eV, or by 0.3 for an early metal's d and 0.7 for a metal's p."}, "notes": ["Our DFT code projects the states on free atoms' orbitals, made orthogonal by Löwdin's method, and our own script averages over energy, so counts and shares are approximate.", "A shell's centre is the mean energy of the middle 80% of its filled states, over all its element's atoms, and its marks are the means around their 10% and 90% points. Its count includes its share of the bonds, so a formally empty shell has one too.", "What a shell has below the lowest energy that is counted, as in the 2s bands of N, O and F, is left out, so its count can be short.", "Energies are from the valence-band top, and states are counted down to −12 eV, or −17 for In 5s. A shell may have gaps between its marks, so its centre is a mean and needn't be a level. Weight in a distant band can pull a mark far out, and the centre too.", "The shares of the highest filled and the lowest empty state are means over any states that are degenerate with them. Those within 0.3 eV can differ, since a flatter band nearby can outweigh that state.", "The rest of the states lies in shells that aren't named, such as most elements' outer s, or in no orbital, as between the atoms. Most metals' empty p shells aren't projected on, so their neighbours' counts and shares take in part of that weight.", "These states are calculated without spin–orbit coupling, which would split In 5p.", "The remaining notes are on the crystal's structure and ground state.", "r²SCAN can choose the wrong magnetic order, or give one to a crystal that really has none."], "caution": "The crystal's structure or ground state is in some doubt; see the notes after the results.", "structure": {"cell": {"a": 4.688, "b": 5.74, "c": 5.197, "beta": 92.83}, "sites": [["In", "2e", 0, 0.1725, 0.25], ["Ru", "2f", 0.5, 0.6535, 0.25], ["O", "4g", 0.2465, 0.1241, 0.6017], ["O", "4g", 0.2838, 0.3986, 0.0581]], "relaxed_in": "r²SCAN", "starting_structure": "a calculated one from the Open Quantum Materials Database"}, "values": {"filled_shells": {"In 5s": {"electrons_per_atom": 0.5, "centre_eV": -5.85, "lower_mark_eV": -7.4, "upper_mark_eV": -2.5}, "In 5p": {"electrons_per_atom": 0.6, "centre_eV": -4.41, "lower_mark_eV": -6.7, "upper_mark_eV": -1.6}, "Ru 4d": {"electrons_per_atom": 5.5, "centre_eV": -4.22, "lower_mark_eV": -6.8, "upper_mark_eV": -0.5}, "O 2p": {"electrons_per_atom": 4.8, "centre_eV": -3.42, "lower_mark_eV": -6.4, "upper_mark_eV": -1.1}}, "shares_within_0.3_eV_of_the_valence_band_top_percent": {"O 2p": 60, "Ru 4d": 36, "In 5p": 1, "the rest": 2}, "shares_within_0.3_eV_of_the_conduction_band_bottom_percent": {"Ru 4d": 63, "O 2p": 27, "In 5s": 4, "In 5p": 3, "the rest": 3}, "shares_of_the_highest_filled_state_percent": {"O 2p": 62, "Ru 4d": 36, "the rest": 2}, "shares_of_the_lowest_empty_state_percent": {"Ru 4d": 65, "O 2p": 24, "In 5s": 5, "In 5p": 3, "the rest": 3}}, "ground_state": {"method": "r²SCAN", "program": "our DFT code", "energy_above_hull_meV_per_atom": 0, "magnetic_order": "antiferromagnetic"}, "notes_on_the_results": {"notes": ["The remaining notes are on the crystal's structure and ground state.", "Without a U, the gap in r²SCAN of a compound with moments on an open d shell can be several times too narrow.", "The ground state leaves out spin–orbit coupling, which is strong on Ru, and can change or remove the moments, and with them the order and any gap."]}, "run_times": {"this_property": ["Our DFT code, r²SCAN single point with density of states (12 atoms, 180 k-points, 1,320-point k-mesh for the density of states, spin-polarised): 74 s on 16 vCPUs (AMD EPYC)."]}}